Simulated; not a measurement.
{"formula": "PtS4F", "space_group": "P-1", "property": "effective masses", "method": {"name": "r²SCAN+rVV10 without spin–orbit coupling or phonons, as the bare bands' conductivity masses, averaged over each edge's carriers at 300 K", "program": "The DFT code and BoltzTraP2 26.3.1", "known_error": "We have no test on the edges of a gap that may lie between d levels, whose masses depend strongly on the functional."}, "notes": ["A carrier's mass is the harmonic mean over directions.", "The distance to the next band is the least at one k-point, among the states within 0.1 eV of the edge.", "Spin–orbit coupling on its heavy atoms can change the masses markedly.", "Coordinates of k are in the reciprocal axes of the conventional cell.", "The remaining notes are on the crystal's structure and ground state.", "In our tests on compounds of Rh, Ir, Pd, Pt or Au with oxygen or a halogen, the gap in r²SCAN+rVV10 was typically 30 to 50% narrower than HSE06's, which may itself be too wide."], "values": {"electron_mass_mₑ": 1.1, "electron_masses_by_direction_mₑ": {"at 22° from b": 0.91, "at 21° from a": 0.99, "at 12° from the normal to the ab plane": 1.9}, "electron_mass_within_layers_mₑ": 0.96, "electron_density_of_states_mass_mₑ": 1.9, "effective_density_of_conduction_states_at_300_K_per_cm3": 6.4e+19, "conduction_bottom_at": "near k = (0.29, −0.43, 0.34)", "distance_to_the_next_conduction_band_eV": 0.1, "hole_mass_mₑ": 1.2, "hole_masses_by_direction_mₑ": {"at 16° from [110]": 0.68, "at 12° from [1−1−1]": 1.5, "at 13° from [101]": 2.6}, "hole_mass_within_layers_mₑ": 1.0, "hole_density_of_states_mass_mₑ": 1.4, "effective_density_of_valence_states_at_300_K_per_cm3": 4.1e+19, "valence_top_at": "zone-boundary point k = (0.5, 0, 0)", "distance_to_the_next_valence_band_eV": 0.18}, "structure": {"cell": {"a": 5.409, "b": 5.529, "c": 9.307, "alpha": 106.23, "beta": 103.36, "gamma": 90.81}, "sites": [["Pt", "1a", 0, 0, 0], ["Pt", "1e", 0.5, 0.5, 0], ["S", "2i", 0.0752, 0.3518, 0.9261], ["S", "2i", 0.1735, 0.143, 0.5576], ["S", "2i", 0.3179, 0.1924, 0.3957], ["S", "2i", 0.3632, 0.851, 0.9258], ["F", "2i", 0.1702, 0.4228, 0.339]], "relaxed_in": "r²SCAN+rVV10", "starting_structure": "a calculated one from the Alexandria database"}, "ground_state": {"method": "r²SCAN+rVV10", "program": "dft", "energy_above_hull_meV_per_atom": 142, "magnetic_order": "none"}, "run_times": {"this_property": ["r²SCAN+rVV10 single point with band energies, 5 runs (12 atoms, 48 k-points): from 10 s (bands at 122 k-points) to 15 s (bands at 320 k-points) on 16 vCPUs (AMD EPYC), summing to 59 s.", "r²SCAN+rVV10 single point with band energies (12 atoms, 48 k-points, bands at 1 k-point): 13 s on 4 vCPUs (AMD EPYC).", "BoltzTraP2, band interpolation and Boltzmann transport (12 atoms, 6 bands, 648 irreducible k-points): 9 s on 4 vCPUs (Intel Xeon).", "Together these used 17 vCPU-minutes."]}}